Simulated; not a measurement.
{"defect": "interstitial F", "place": "2.6 Å inside the electrode from interface 1", "stack": "amorphous HfO₂ and amorphous SiO₂ between TiN(001) electrodes with 1.7 more O per nm²", "series": ["Interstitial F, in a stack of amorphous HfO₂ and amorphous SiO₂ between TiN(001) electrodes with 1.7 more O per nm², by its depth"], "model": "The clean cell has 311 atoms and an area of 116 Å², with sides of 10.8 and 10.8 Å. It repeats the electrode and the oxide with no vacuum, so it's a shorted capacitor with two interfaces, whose outer planes of metal are 23.0 Å apart. The amorphous HfO₂ lies at interface 1 and reaches 12.2 Å from it, and the amorphous SiO₂ at interface 2. The electrode is 5 atomic planes of rock-salt TiN(001). It has r²SCAN's lattice. The oxide has 2 O atoms beyond its formula for each interface. So thin a glass lies partly in layers along the electrodes. The clean stack has fields of its own, which a charged defect feels: its bands fall towards the boundary between the oxides from both sides, by about 1.2 eV through the SiO₂. The learned potential PET-MAD melted the oxide and cooled it over 19 ps to its bulk's density, with springs that kept the electrode whole, the silica fully bonded and the layers from mixing. r²SCAN took the lowest of 3 such stacks, tried 56 local disturbances on it (none of the last round lowered it by over 0.06 eV), and relaxed its atoms and period. It is one model, and a real interface has many structures. A barrier comes from a straight line through the oxide's inner potentials, extended towards the metal, though in a glass they can bend. ", "method": "Plane-wave PAW DFT, with waves that fade out about a cutoff of 510 eV and end at 561, a shifted 2×2×1 k-mesh and 0.2 eV of Gaussian smearing, extrapolated to none. The meta-GGA r²SCAN relaxed all the atoms. The screened hybrid HSE06, the meta-GGA LAK and the GGA PBEsol are single points on its structures. Each functional's last run had a search for lower electronic states, and a free spin unless a note says otherwise. A hybrid gives the oxide the widest gap of these, and is the least suited to the metal. The learned potential PET-MAD tried it in 14 voids of this region, and relaxed 30 more starts around the best. r²SCAN relaxed 5 of the resulting forms. Before r²SCAN's lowest form was chosen, another learned potential relaxed 64 distortions of the best so far, and r²SCAN relaxed 3 of the new forms that it gave. The lattice is the clean stack's. Every formation energy includes r²SCAN's step to a 4×4×1 mesh, which is −0.09 eV. The oxide's band edges are its bulk's in the same functional, lined up by the potential at its inner atoms. A glass's lie in the tails of its bands. The cell is neutral, so any charge on the defect comes from the electrodes, whose Fermi level sets it. Every value is for this cell's 8.6 × 10¹³ defects per cm², with no correction to a lone defect. Inside the oxide that density favours smaller charges, lowers a positive defect's levels and raises a negative one's. No value has vibrations or temperature.", "known_errors": "Against 10 measured barriers for electrons, in stacks with stoichiometric interfaces, HSE06 was 1.34 eV off on average (42% of their size), mostly too low. That failed our check, as it did no better between like cases than predicting no change. Against 8 measured barriers for electrons, in stacks with oxidised interfaces, HSE06 was 0.80 eV off on average (25% of their size), mostly too low. That failed our check, as it did no better between like cases than predicting no change. A defect's shift of the barrier had the measured sign in 9 of 9 cases in HSE06, as a median over sites, though 7 of those medians were under 0.1 eV. No formation energy or size of a shift was checked. Where this model's barriers differ from a real gate's, a defect inside the oxide can take another charge there, and its energy differs by about its charge times that. In r²SCAN, doubling the cell's area (at one k-point) lowered the formation energies of charged defects inside the oxide by 0.07 to 0.21 eV in HfO₂ (four cases, averaging 3.5% of their mean size) and by 0.4 to 0.5 eV in SiO₂ (three, 23%). It moved two in amorphous Al₂O₃ by −0.1 and +0.7 eV, the second of which had rebuilt the small cell's glass, and two at an interface by up to 0.06 eV. A harder search, from other random starts, agreed within 0.02 eV in 22 of 23 sampled cases, and lowered one O vacancy in a glass by 1.4 eV (23%). Both used only PET-MAD. Further starts from another learned potential lowered 5 of 50 cases by over 0.1 eV, by a median of 0.4 eV (19%) and up to 4.8, and the method says whether this case had those. No search annealed, so a lower form can still be missed, above all in a glass.", "notes": ["The barrier's shift is this form's, and not the defect's in general. In r²SCAN another form is 0.03 eV higher, and at this cell's density shifts it by −0.11 eV instead of +0.00."], "conventions": "A formation energy exchanges atoms with F₂ molecules. Edges and peaks count from the Fermi level, and the near atoms' places from the defect, with z rising through the oxide from interface 1 to 2. The barrier runs from the Fermi level to the oxide's conduction edge. The bands' shift fades towards a far electrode because the two are shorted. The barrier's shift follows that of the bands back to the nearer interface, and a positive one raises the electrode's effective work function.", "formation_energy_eV": {"HSE06": 1.97, "LAK": 1.75, "r²SCAN": 1.73, "PBEsol": 1.88}, "shift_of_that_barrier_eV": {"HSE06": 0.0, "LAK": 0.01, "r²SCAN": 0.0, "PBEsol": 0.0}, "agreement_of_the_functionals": {"formation_energy": "the same sign in all, with a spread of 0.24 eV, or 13% of its mean size", "shift_of_the_barrier": "within 0.02 eV of zero in all, with a spread of 0.01 eV"}, "relaxed_structure": {"r²SCAN": {"bonds_angstrom": {"F312": {"Ti65": 2.01, "Ti86": 2.02, "Ti87": 2.03}}, "new_bonds_between_host_atoms_angstrom": {"N83–Ti124": 2.04}, "broken_bonds_angstrom": {"Ti65–N83": 3.56, "N83–Ti86": 3.37, "N83–Ti87": 3.37}, "largest_move_of_a_host_atom_angstrom": {"within 5 Å": 1.47, "beyond": 0.15}, "near_atoms_angstrom": {"F312": [0.0, 0.0, 0.0], "Ti65": [-0.27, -0.41, -1.95], "Ti86": [1.97, 0.06, 0.42], "Ti87": [-0.73, 1.86, 0.39], "N83": [-0.92, -1.34, 1.43], "N54": [1.82, 0.02, -1.73], "N55": [-0.69, 1.7, -1.73], "N79": [1.4, 2.12, 0.42], "Ti94": [0.13, -2.6, 0.43], "Ti95": [-2.47, -0.85, 0.44], "Ti117": [-0.3, -0.32, 2.85], "N61": [-2.32, -0.81, -1.66], "N60": [0.14, -2.46, -1.67], "N82": [2.16, -2.05, 0.48], "N84": [-2.75, 1.22, 0.46], "N107": [-0.7, 1.63, 2.48], "N106": [1.71, 0.02, 2.53]}}}, "other_minima_without_the_electronic_search": {"r²SCAN": [{"eV_higher": 0.12, "bonded_to": "four Ti"}, {"eV_higher": 0.28, "bonded_to": "four Ti"}, {"eV_higher": 0.53, "bonded_to": "five Ti"}]}, "electrons": {"HSE06": {"oxide_edges_nearest_the_defect_in_the_clean_stack_eV": {"valence": -4.18}, "bader_charges": {"F312": -0.85, "Ti65": 1.81, "Ti86": 1.85, "Ti87": 1.87}, "their_changes_from_the_clean_stack": {"Ti65": -0.04, "Ti86": 0.0, "Ti87": 0.0}, "spin_on_the_near_atoms_muB": 0.01, "shift_of_the_oxide's_bands_eV_by_distance_from_that_interface": {"5 Å": 0.01, "8 Å": 0.0, "11 Å": -0.01, "15 Å": -0.01, "18 Å": 0.0}}, "LAK": {"oxide_edges_nearest_the_defect_in_the_clean_stack_eV": {"valence": -3.49}, "bader_charges": {"F312": -0.84, "Ti65": 1.84, "Ti86": 1.88, "Ti87": 1.89}, "their_changes_from_the_clean_stack": {"Ti65": -0.04, "Ti86": 0.0, "Ti87": 0.0}, "spin_on_the_near_atoms_muB": 0.0, "shift_of_the_oxide's_bands_eV_by_distance_from_that_interface": {"5 Å": 0.02, "8 Å": 0.01, "11 Å": 0.0, "15 Å": 0.0, "18 Å": 0.0}}, "r²SCAN": {"oxide_edges_nearest_the_defect_in_the_clean_stack_eV": {"valence": -3.34}, "bader_charges": {"F312": -0.83, "Ti65": 1.78, "Ti86": 1.81, "Ti87": 1.83}, "their_changes_from_the_clean_stack": {"Ti65": -0.03, "Ti86": 0.0, "Ti87": 0.0}, "spin_on_the_near_atoms_muB": 0.0, "shift_of_the_oxide's_bands_eV_by_distance_from_that_interface": {"5 Å": 0.02, "8 Å": 0.01, "11 Å": -0.01, "15 Å": 0.0, "18 Å": 0.0}}, "PBEsol": {"oxide_edges_nearest_the_defect_in_the_clean_stack_eV": {"valence": -2.91}, "bader_charges": {"F312": -0.81, "Ti65": 1.68, "Ti86": 1.72, "Ti87": 1.73}, "their_changes_from_the_clean_stack": {"Ti65": -0.03, "Ti86": 0.01, "Ti87": 0.01}, "spin_on_the_near_atoms_muB": 0.0, "shift_of_the_oxide's_bands_eV_by_distance_from_that_interface": {"5 Å": 0.01, "8 Å": 0.0, "11 Å": -0.01, "15 Å": 0.0, "18 Å": 0.0}}}, "run_times": ["survey of an interstitial's places with the learned potential PET-MAD (312 atoms): 167 s on 16 vCPUs (AMD EPYC).", "search of the defect's forms with the learned potential PET-MAD (312 atoms): 473 s on 16 vCPUs (AMD EPYC).", "relaxation with r²SCAN, 9 runs (311 to 312 atoms): 142 to 2,000 s each on 16 vCPUs (AMD EPYC, AMD EPYC 9755, Intel Xeon 6975P-C, Intel Xeon Platinum 8259CL).", "single point with r²SCAN, 4 runs (311 to 312 atoms): 472 to 2,640 s each on 32 vCPUs (AMD EPYC, AMD EPYC 9755).", "relaxations with a learned potential, and not DFT (312 atoms): 13 s on one shared H100.", "single point with HSE06, 2 runs (311 to 312 atoms): 339 to 1,174 s each on one H100.", "run in the DFT code that needed a larger machine (312 atoms): 1,487 s on 60 vCPUs (AMD EPYC).", "single point with LAK, 2 runs (311 to 312 atoms): 738 to 1,699 s each on 32 vCPUs (AMD EPYC, AMD EPYC 9755).", "single point with PBEsol, 2 runs (311 to 312 atoms): 500 to 1,379 s each on 32 vCPUs (AMD EPYC, AMD EPYC 9755)."]}